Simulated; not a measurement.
{"material": "amorphous SiO₂/largely crystalline HfO₂ with an oxide layer of 50% Bi and 50% Zr", "family": "dipole layers between amorphous silica and largely crystalline hafnia", "design": {"dopant": "Bi", "codopant": "Zr", "share": 50}, "added_cations_1e14_per_cm2": {"Bi": 3.63, "Zr": 3.63}, "method": "Learned potentials made this structure. NEP89 quenched the two films, and PET-MAD relaxed them, and then, with every mass set to 25 u, melted the middle of the stack at 5000 K, held it at 3200 K for 4.5 ps, cooled it to 1400 K in 9 ps and then to 100 K, and relaxed it. r²SCAN at 500 eV (PAW, Γ point, dipole correction) then relaxed it for up to 12 steps, towards 0.12 eV/Å. Atoms tagged 0 stayed where the potentials put them, and those tagged 2 moved as one body. The undoped stacks' and crystalline oxides' values were calculated beforehand in the DFT code, with the same PAW files. A threshold shift is the vacuum step of a blank, which is the same stack with a layer of HfO₂, less this stack's.", "check_against_measurements": "This method missed its check: for six elements, differences between mean shifts were 0.32 V off, where 0.25 was allowed and predicting no change gives 0.44. That supports a large change's direction, and not its size. The other quantities are unchecked. No measured shift was compared for Bi. No measured shift was compared for Zr.", "limits": "There is no silicon channel, gate metal or fixed charge, and the layer was put at the interface by hand. The potentials have no explicit long-range electrostatics. PET-MAD's energies favour large dipoles more than r²SCAN's do, so it probably exaggerates differences between layers. The slab's free faces can set its gap. The melt's height is fixed by an assumed volume for each oxide, which the added thickness mostly repeats.", "note": "This is one small glass. Its step scatters from glass to glass by 0.6 to 1.2 V, depending on the layer, so only the mean of many is a prediction. A state's shares are as the DFT code divides it among the atoms, and another division would give other shares.", "zero_of_the_shifts": "The blank only adds HfO₂ to HfO₂, which should shift nothing, yet its vacuum step lies 0.26 ± 0.05 V from that of the stack with no layer, for an unknown cause. So the zero of these shifts is unsure by about that much, and those from the blank were mostly more negative than the measured ones.", "threshold_shift_of_all_cells_V": {"mean": -0.333, "standard_error": 0.068, "cells": 127, "mean_from_the_stack_with_no_layer": -0.069}, "r2SCAN": {"vacuum_step_hafnia_less_silica_eV": -1.0, "slab_gap_eV": 3.512, "highest_filled_state_shares": {"Si": 0.0, "O": 0.94, "Hf": 0.06, "Zr": 0.0, "Bi": 0.0}, "lowest_empty_state_shares": {"Si": 0.0, "O": 0.42, "Hf": 0.1, "Zr": 0.06, "Bi": 0.42}, "threshold_shift_V": -0.975, "largest_force_left_eV_per_angstrom": 0.137, "dopants": {"Bi": {"effective_coordination_number": 4.2, "oxygen_bond_angstrom": 2.245, "share_of_its_oxygens_on_Si": 0.29, "share_of_its_oxygens_on_Hf": 0.5}, "Zr": {"effective_coordination_number": 4.42, "oxygen_bond_angstrom": 2.04, "share_of_its_oxygens_on_Si": 0.18, "share_of_its_oxygens_on_Hf": 0.53}}, "Si_O_Si_bridges": 44, "oxygens_on_one_Si": 8, "O_O_bonds": 0}, "structure_from_the_learned_potentials": {"cell_angstrom": [10.5, 10.5, 29.0], "elements": "Si Si O O O Si O Si Si O O Si O O Si O O O O O O Si O O Si Si Si Si O O O Si O O O O Si O Si O O O O O Si O O O Si O O Si O Si O O Si O O O Si O Si O O O O O Si O Si O O O O Hf O Hf O Hf O O Hf O Hf Hf O O Hf O O O Hf O Hf O Hf O O O Hf O Hf O Hf Hf O Hf O O O O O O O O O O O O Hf O O O O Hf Hf O O Hf O O O Hf Hf Hf O Hf O O Hf O O O Zr Bi O O O Zr O Zr O O Bi O Bi O O O Zr O O O Bi O", "tags": "0110110001000111101101101011110110011101111111001001001110100000110001002121111122221222211212122111112211122121112121212212121212222122211122111111111111111111111111", "positions_angstrom": [[5.265, 9.789, 6.057], [7.578, 5.736, 9.105], [1.33, 5.22, 13.051], [4.364, 3.748, 6.462], [8.646, 5.202, 10.228], [1.248, 3.701, 12.454], [2.082, 4.79, 7.112], [4.171, 7.804, 8.07], [0.012, 1.104, 6.784], [3.38, 9.397, 11.766], [4.382, 6.175, 7.789], [0.307, 8.926, 5.792], [2.952, 1.602, 7.267], [7.745, 10.337, 10.87], [8.729, 9.03, 11.001], [7.115, 2.024, 12.583], [6.851, 5.664, 12.677], [5.263, 8.869, 7.434], [9.49, 1.42, 11.902], [10.11, 9.454, 11.704], [6.665, 4.502, 8.582], [3.917, 7.981, 11.228], [1.802, 2.93, 8.995], [0.81, 10.486, 5.895], [0.043, 0.305, 12.501], [8.231, 9.89, 6.029], [1.368, 6.569, 12.134], [6.726, 6.889, 11.651], [2.676, 3.437, 11.732], [1.538, 0.74, 12.028], [0.596, 0.721, 8.282], [5.204, 3.165, 14.774], [0.755, 2.847, 13.723], [3.448, 6.298, 5.421], [4.139, 8.991, 5.131], [7.943, 7.94, 11.914], [2.943, 0.379, 11.331], [7.502, 2.34, 10.037], [2.056, 1.378, 8.6], [2.867, 6.834, 11.602], [9.164, 8.329, 9.611], [0.936, 7.637, 13.262], [6.617, 6.656, 10.038], [4.759, 3.47, 13.264], [10.237, 4.918, 10.176], [4.154, 1.354, 11.77], [1.498, 8.148, 5.001], [10.365, 4.466, 8.588], [7.933, 1.397, 11.341], [6.758, 9.815, 5.37], [2.825, 8.132, 7.212], [6.208, 3.184, 9.471], [8.307, 6.558, 7.881], [2.994, 7.885, 5.604], [4.075, 8.069, 9.633], [2.788, 0.495, 9.717], [4.226, 2.973, 11.845], [8.932, 0.849, 6.42], [0.5, 6.255, 10.76], [9.318, 9.075, 5.103], [3.603, 5.219, 6.682], [0.397, 2.699, 6.673], [4.455, 2.186, 7.068], [5.073, 0.924, 6.231], [5.202, 3.585, 10.697], [0.135, 3.759, 11.239], [5.297, 2.321, 8.467], [10.45, 8.149, 7.21], [1.056, 3.74, 7.782], [5.32, 7.679, 11.987], [9.045, 8.014, 8.04], [8.076, 9.159, 7.462], [2.064, 5.79, 23.939], [6.29, 6.429, 16.009], [9.06, 5.79, 23.936], [9.081, 8.81, 18.616], [0.256, 7.678, 18.363], [3.676, 6.015, 19.868], [7.172, 10.142, 18.326], [7.324, 0.861, 19.951], [9.053, 2.98, 23.995], [2.059, 0.539, 23.945], [0.311, 1.831, 23.573], [0.315, 0.578, 21.99], [9.035, 3.452, 18.768], [9.066, 9.669, 22.476], [9.065, 0.541, 23.947], [0.31, 3.304, 22.187], [3.812, 7.079, 23.572], [7.372, 2.252, 18.166], [5.556, 9.899, 20.264], [5.561, 8.229, 23.999], [7.308, 6.173, 19.893], [5.557, 0.539, 23.932], [2.0, 8.743, 18.606], [7.32, 0.572, 21.989], [2.063, 4.417, 22.468], [8.972, 9.927, 20.273], [9.832, 5.25, 18.028], [2.256, 2.008, 20.064], [5.592, 3.482, 18.702], [5.61, 2.028, 20.163], [9.057, 4.415, 22.47], [7.298, 5.826, 21.989], [0.272, 6.094, 19.8], [3.821, 0.897, 19.912], [9.164, 4.493, 15.437], [5.555, 4.419, 22.472], [2.064, 2.982, 23.996], [9.036, 7.231, 20.138], [2.062, 8.232, 23.997], [9.043, 4.68, 20.372], [5.538, 7.205, 19.913], [5.593, 4.675, 20.354], [7.316, 8.55, 22.187], [9.032, 1.969, 20.195], [5.557, 5.787, 23.95], [0.476, 10.285, 18.316], [3.8, 0.57, 21.984], [9.511, 7.186, 15.736], [5.562, 9.661, 22.468], [5.554, 2.98, 23.996], [0.245, 2.607, 18.421], [3.813, 8.546, 22.179], [9.627, 1.78, 16.112], [3.807, 1.83, 23.565], [0.353, 0.083, 16.051], [3.809, 3.294, 22.171], [3.761, 7.434, 18.05], [7.311, 7.079, 23.573], [0.315, 8.55, 22.177], [0.316, 5.827, 21.984], [7.304, 3.3, 22.177], [0.502, 1.141, 19.86], [0.315, 7.083, 23.567], [2.063, 9.668, 22.47], [3.816, 5.823, 21.988], [5.548, 8.723, 18.524], [5.342, 9.452, 16.436], [1.991, 4.855, 20.288], [7.307, 1.833, 23.568], [9.067, 8.229, 23.999], [4.372, 1.945, 17.986], [6.774, 3.535, 14.981], [3.87, 5.911, 16.422], [5.767, 8.074, 14.783], [5.025, 1.598, 15.191], [2.062, 1.175, 16.12], [4.318, 4.096, 15.737], [0.926, 7.326, 15.245], [7.451, 7.56, 18.186], [8.283, 5.898, 16.578], [9.052, 9.728, 16.661], [1.59, 8.896, 16.309], [0.548, 3.45, 15.821], [2.062, 7.292, 20.002], [7.636, 0.832, 16.387], [7.233, 4.799, 18.283], [3.877, 7.318, 14.966], [1.877, 5.813, 16.122], [3.913, 0.664, 16.545], [2.084, 9.951, 20.306], [4.134, 4.842, 18.261], [3.728, 10.001, 18.344], [8.002, 3.91, 13.324], [0.024, 10.488, 14.088]]}, "structure_after_r2SCAN": {"cell_angstrom": [10.5, 10.5, 29.0], "elements": "Si Si O O O Si O Si Si O O Si O O Si O O O O O O Si O O Si Si Si Si O O O Si O O O O Si O Si O O O O O Si O O O Si O O Si O Si O O Si O O O Si O Si O O O O O Si O Si O O O O Hf O Hf O Hf O O Hf O Hf Hf O O Hf O O O Hf O Hf O Hf O O O Hf O Hf O Hf Hf O Hf O O O O O O O O O O O O Hf O O O O Hf Hf O O Hf O O O Hf Hf Hf O Hf O O Hf O O O Zr Bi O O O Zr O Zr O O Bi O Bi O O O Zr O O O Bi O", "tags": "0110110001000111101101101011110110011101111111001001001110100000110001002121111122221222211212122111112211122121112121212212121212222122211122111111111111111111111111", "positions_angstrom": [[5.265, 9.789, 6.057], [7.539, 5.769, 9.092], [1.284, 5.371, 12.94], [4.364, 3.748, 6.462], [8.62, 5.29, 10.208], [1.14, 3.836, 12.4], [2.082, 4.79, 7.112], [4.171, 7.804, 8.07], [0.012, 1.104, 6.784], [3.482, 9.528, 11.774], [4.382, 6.175, 7.789], [0.307, 8.926, 5.792], [2.952, 1.602, 7.267], [7.656, 10.389, 10.88], [8.663, 9.096, 10.954], [7.046, 1.974, 12.715], [6.854, 5.671, 12.559], [5.263, 8.869, 7.434], [9.422, 1.506, 11.878], [10.069, 9.579, 11.545], [6.665, 4.502, 8.582], [3.935, 8.079, 11.206], [1.795, 2.928, 8.988], [0.81, 10.486, 5.895], [-0.004, 0.388, 12.378], [8.231, 9.89, 6.029], [1.37, 6.67, 11.974], [6.718, 6.94, 11.617], [2.509, 3.526, 11.59], [1.518, 0.795, 11.998], [0.596, 0.721, 8.282], [4.915, 3.782, 14.604], [0.664, 3.028, 13.686], [3.448, 6.298, 5.421], [4.139, 8.991, 5.131], [7.928, 7.997, 11.897], [2.963, 0.498, 11.349], [7.394, 2.417, 10.154], [2.056, 1.378, 8.6], [2.898, 6.914, 11.531], [9.115, 8.347, 9.601], [0.902, 7.866, 12.922], [6.579, 6.719, 9.997], [4.528, 4.029, 13.07], [10.198, 4.982, 10.126], [4.075, 1.562, 11.863], [1.498, 8.148, 5.001], [10.365, 4.466, 8.588], [7.83, 1.436, 11.419], [6.758, 9.815, 5.37], [2.825, 8.132, 7.212], [6.147, 3.228, 9.48], [8.307, 6.558, 7.881], [2.994, 7.885, 5.604], [4.081, 8.156, 9.613], [2.83, 0.557, 9.734], [4.076, 3.197, 11.776], [8.932, 0.849, 6.42], [0.543, 6.306, 10.595], [9.318, 9.075, 5.103], [3.603, 5.219, 6.682], [0.397, 2.699, 6.673], [4.455, 2.186, 7.068], [5.073, 0.924, 6.231], [5.065, 3.696, 10.599], [-0.004, 3.853, 11.232], [5.297, 2.321, 8.467], [10.45, 8.149, 7.21], [1.056, 3.74, 7.782], [5.329, 7.755, 11.975], [9.045, 8.014, 8.04], [8.076, 9.159, 7.462], [1.541, 6.75, 23.564], [6.132, 7.376, 15.452], [8.537, 6.75, 23.56], [8.565, 9.676, 18.331], [-0.232, 8.557, 18.018], [3.208, 6.881, 19.493], [6.728, 10.981, 18.021], [6.798, 1.79, 19.572], [8.53, 3.941, 23.62], [1.536, 1.5, 23.57], [-0.212, 2.792, 23.198], [-0.208, 1.538, 21.614], [8.453, 4.376, 18.363], [8.543, 10.629, 22.1], [8.542, 1.502, 23.572], [-0.213, 4.265, 21.812], [3.289, 8.04, 23.196], [6.859, 3.087, 17.748], [5.07, 10.859, 19.92], [5.038, 9.19, 23.623], [6.795, 7.045, 19.504], [5.034, 1.5, 23.556], [1.506, 9.615, 18.295], [6.797, 1.533, 21.614], [1.54, 5.378, 22.092], [8.507, 10.898, 19.929], [9.385, 6.134, 17.703], [1.68, 2.908, 19.57], [5.049, 4.351, 18.223], [5.088, 2.974, 19.751], [8.534, 5.376, 22.094], [6.775, 6.786, 21.614], [-0.218, 6.994, 19.445], [3.301, 1.834, 19.54], [8.694, 5.171, 15.249], [5.032, 5.38, 22.096], [1.541, 3.942, 23.621], [8.526, 8.146, 19.786], [1.539, 9.192, 23.622], [8.509, 5.6, 19.99], [5.045, 8.12, 19.626], [5.079, 5.584, 19.926], [6.793, 9.511, 21.811], [8.522, 2.929, 19.796], [5.034, 6.748, 23.574], [-0.095, 11.105, 17.972], [3.277, 1.531, 21.609], [9.39, 7.941, 15.276], [5.04, 10.622, 22.093], [5.031, 3.94, 23.621], [-0.413, 3.39, 17.836], [3.29, 9.507, 21.803], [9.154, 2.42, 15.442], [3.284, 2.791, 23.19], [-0.165, 0.779, 15.817], [3.286, 4.254, 21.795], [3.38, 8.223, 17.696], [6.788, 8.04, 23.198], [-0.208, 9.511, 21.801], [-0.207, 6.788, 21.609], [6.781, 4.26, 21.801], [-0.057, 2.007, 19.486], [-0.208, 8.044, 23.192], [1.54, 10.628, 22.094], [3.293, 6.784, 21.612], [5.092, 9.595, 18.225], [4.868, 10.246, 16.159], [1.464, 5.757, 19.923], [6.784, 2.794, 23.192], [8.544, 9.19, 23.624], [3.848, 2.714, 17.6], [6.522, 3.735, 14.818], [3.529, 6.759, 16.098], [5.386, 9.03, 14.401], [4.386, 2.282, 14.944], [1.439, 2.063, 16.059], [4.333, 4.899, 15.61], [0.774, 8.268, 14.846], [6.931, 8.421, 17.857], [8.03, 6.803, 16.131], [8.56, 10.421, 16.301], [1.431, 9.849, 16.116], [0.263, 4.027, 15.714], [1.611, 8.18, 19.652], [7.099, 1.594, 15.98], [6.73, 5.667, 17.872], [3.528, 8.162, 14.625], [1.607, 6.696, 15.785], [3.284, 1.325, 16.26], [1.509, 10.891, 19.948], [3.522, 5.638, 17.916], [3.251, 10.81, 18.101], [8.0, 4.04, 13.338], [-0.013, 10.466, 13.957]]}, "run_times": ["melt and quench of 2 cells with the learned potential PET-MAD, 64 runs (166 atoms): 2,964 to 5,564 s each on 4 vCPUs (AMD EPYC).", "r²SCAN relaxation, 128 runs (166 atoms): 110 to 725 s each on 16 vCPUs (AMD EPYC, Intel Xeon).", "HSE06 single point, 4 runs (166 atoms): 494 to 808 s each on 16 vCPUs (AMD EPYC, Intel Xeon)."]}